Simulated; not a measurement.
{"what": "the Hf 4f XPS line, atom by atom", "series": ["the Hf 4f line in this stack, by the atom's bonds and depth, with typical atoms of the commonest and the most unlike bondings"], "stack": "monoclinic HfO₂(010) between TiN(001) electrodes", "model": "The clean cell has 288 atoms and an area of 107 Å², with sides of 10.6 and 10.7 Å. It repeats the electrode and the oxide with no vacuum, so it's a shorted capacitor with two interfaces, whose outer planes of metal are 21.5 Å apart. The electrode is 5 atomic planes of rock-salt TiN(001). It's strained by +2.5% and −3.0% in the plane, to fit the oxide, which has r²SCAN's lattice. The oxide has its exact formula, with no further oxygen for the electrode. From interface 1 to 2, its planes of 8 cations have 12, 12, 16, 16, 16, 16, 13 and 11 O atoms before, between and after them. The electrode has drawn O outwards, so that the oxide's outer layers are rebuilt and have O vacancies of their own. The learned potential PET-MAD annealed its faces from 2200 K, with springs that kept the electrode whole and the layers from mixing. r²SCAN took the lowest of 3 such stacks, tried 14 local disturbances on it (none of the last round lowered it by over 0.06 eV), and relaxed its atoms and period. It is one model, and a real interface has many structures. ", "method": "XPS binding energies by ΔSCF in VASP 6.6.1, with plane waves to 420 eV and PAW potentials, in the meta-GGA r²SCAN, the meta-GGA LAK and the GGA PBEsol, each self-consistent. A binding energy is the total energy with one core electron taken from one atom, less the ground state's, with the atoms held. The valence electrons relax about the hole. The hole is spherical and has no spin, and the other core electrons are frozen, so there are no multiplets, spin–orbit splittings, satellites or widths. The structures were relaxed beforehand in our DFT code's r²SCAN. The runs have the one k-point (¼, ¼, 0), 0.2 eV of Gaussian smearing and no spin. The electron goes to the Fermi level, so the cell stays neutral. The hole's periodic images are removed by this study's own model of a Gaussian charge between grounded plates, with the oxide's calculated optical permittivity. The metal's electrons screen the hole, partly on its own atom, whose gain is counted in the bands within about 1 eV of the Fermi level. Holes are made only in the metal and within about 5.5 Å of it, since in so small a cell a further one and its images can pull the oxide's conduction band down to the Fermi level. The PAW files are Hf_sv_GW, N, O and Ti_sv. Where mixing didn't settle, a run went on by direct minimisation, and any error from FEXCP is that first try's.", "known_errors": "Against measurements, this study's HSE06 values (r²SCAN's at metals) were off on average by 0.32 eV (28.4%) in 55 shifts of atoms at interfaces or defects (with the right sign in 50 of the 51 of 0.3 eV or more), 0.33 eV (12.1%) in 16 shifts between layers (with the right sign in 16 of the 16 of 0.3 eV or more) and 0.42 eV (42% of a typical shift of 1 eV) in 38 lines counted from another element's or from a metal's Fermi level. Our marks are 25% with nine right signs in ten for each of the first two groups, and 0.5 eV for the third. By those, the first misses. Without GeO₂'s values, whose miss led us to change Ge's PAW file, the first group was 0.29 eV (26.6%) off, and the first misses. 49 more measured values have no calculated one. A measured peak's assignment to a bonding is itself often inferred, and some were measured on another shell, as Ga's and Ge's 3d. As a test of the frozen core, HSE06's shifts between gas molecules were set against all-electron ΔSCF in PySCF: Hf 4f was, on average over 3 shifts, 0.29 eV (21%) too large. The oxide's binding energies include this model's interface dipole, and are probably too high: against 18 measurements, such stacks' barriers for electrons in our DFT code's HSE06 were 0.8 eV off on average (25%) with oxidised interfaces and 1.3 eV (42%) with stoichiometric ones, mostly too low. In r²SCAN, in two stacks on Ru, a 4 × 4 mesh of k-points lowered the metal's line by 0.12 to 0.13 eV, which can be most of a metal atom's shift, and six of the oxide's by up to 0.06 eV (6% of a shift of 1 eV). In four stacks, twice the area moved eight of the oxide's lines by −0.07 to +0.12 eV. It raised most those whose hole draws part of an electron into the oxide, as happens where the barrier is low. ", "notes": ["No value is given where the hole and its periodic images pull an empty level of the oxide down to the Fermi level, and so draw electrons from the metal, which sudden photoemission need not do. That is so in r²SCAN, LAK and PBEsol for Hf254, Hf156 and Hf253.", "A hole within 3.5 Å of the metal can take much of an electron from it. Its value is then that of this well-screened state, which lies up to about 1 eV under the poorly screened one, may hold only part of the line's intensity, and doesn't count in a mean line. That is so in r²SCAN, LAK and PBEsol for Hf135, Hf136, Hf279 and Hf276."], "conventions": "A shift is positive where the binding energy is higher, and counts from a layer's mean line in the clean stack: Hf 4f from that of the monoclinic HfO₂(010). A mean line is that of the layer's regular inner atoms, with their mean initial state and the mean screening of up to three of them. In the oxide they are those 3 to 5.5 Å from the metal, which screens them more than it would a thick film, and so unevenly that this zero is uncertain by a few tenths of an eV. A shift's initial-state part is that of the core's Kohn–Sham level in the ground state, and its final-state part is the rest, which comes from how the hole is screened. Each binding energy is calculated as a difference from the same line in a gas. A shift uses no measured value. Bader charges are our DFT code's, in r²SCAN, without the hole. Atoms keep their numbers in the clean stack. A depth counts from the plane that divides two layers, which an interface's own atoms can lie on either side of.", "mean_lines": [{"line": "Hf 4f", "layer": "monoclinic HfO₂(010)", "inner_atoms": 9, "of_which_a_hole_counts_in_the_mean": 0, "shift_eV": "the zero", "standard_deviation_of_their_initial_state_shifts_in_PBEsol_eV": 0.33}], "atoms_with_a_hole": [{"atom": "Hf135", "place": "2.7 Å into the monoclinic HfO₂(010) from the electrode's outer plane at interface 1", "bonds_angstrom": {"O144": 1.99, "O124": 2.048, "O152": 2.089, "O139": 2.101, "O150": 2.238, "O127": 2.259, "N117": 2.687}, "bader_charge": 2.71, "Hf 4f binding energy from the Fermi level, less that of gaseous HfF₄ from the vacuum, eV": {"r²SCAN": -8.18, "LAK": -8.01, "PBEsol": -8.25}, "its_gain_of_electrons_with_the_hole_in_r²SCAN": 0.51}, {"atom": "Hf136", "place": "2.9 Å into the monoclinic HfO₂(010) from the electrode's outer plane at interface 1", "bonds_angstrom": {"O128": 1.956, "O140": 2.078, "O141": 2.107, "O123": 2.162, "O146": 2.212, "O151": 2.247, "O126": 2.779}, "bader_charge": 2.73, "Hf 4f binding energy from the Fermi level, less that of gaseous HfF₄ from the vacuum, eV": {"r²SCAN": -8.04, "LAK": -7.86, "PBEsol": -8.13}, "its_gain_of_electrons_with_the_hole_in_r²SCAN": 0.44}, {"atom": "Hf156", "place": "5.4 Å into the monoclinic HfO₂(010) from the electrode's outer plane at interface 1", "bonds_angstrom": {"O140": 1.92, "O164": 2.033, "O142": 2.083, "O152": 2.149, "O168": 2.219, "O172": 2.228}, "bader_charge": 2.69}, {"atom": "Hf254", "place": "5.4 Å into the monoclinic HfO₂(010) from the electrode's outer plane at interface 2", "bonds_angstrom": {"O246": 1.998, "O272": 2.001, "O267": 2.058, "O242": 2.14, "O237": 2.162, "O258": 2.396}, "bader_charge": 2.7}, {"atom": "Hf253", "place": "5.4 Å into the monoclinic HfO₂(010) from the electrode's outer plane at interface 2", "bonds_angstrom": {"O245": 2.07, "O268": 2.095, "O263": 2.107, "O257": 2.119, "O241": 2.134, "O238": 2.276}, "bader_charge": 2.37}, {"atom": "Hf279", "place": "2.7 Å into the monoclinic HfO₂(010) from the electrode's outer plane at interface 2", "bonds_angstrom": {"O283": 2.055, "O286": 2.075, "O271": 2.098, "O263": 2.229, "O269": 2.271, "O285": 2.276, "O268": 2.35, "N12": 2.683}, "bader_charge": 2.71, "Hf 4f binding energy from the Fermi level, less that of gaseous HfF₄ from the vacuum, eV": {"r²SCAN": -7.78, "LAK": -7.6, "PBEsol": -7.87}, "its_gain_of_electrons_with_the_hole_in_r²SCAN": 0.48}, {"atom": "Hf276", "place": "2.3 Å into the monoclinic HfO₂(010) from the electrode's outer plane at interface 2", "bonds_angstrom": {"O288": 1.97, "O260": 2.006, "O284": 2.032, "O286": 2.129, "O264": 2.276, "N20": 2.28}, "bader_charge": 2.63, "Hf 4f binding energy from the Fermi level, less that of gaseous HfF₄ from the vacuum, eV": {"r²SCAN": -8.77, "LAK": -8.6, "PBEsol": -8.81}, "its_gain_of_electrons_with_the_hole_in_r²SCAN": 0.39}], "PBEsol's initial-state shifts of all the Hf atoms, with no hole": [{"layer": "monoclinic HfO₂(010)", "bonded_to": "five O and one N", "atoms": 7, "mean_eV": -0.33, "range_eV": [-0.53, -0.05]}, {"layer": "monoclinic HfO₂(010)", "bonded_to": "six O and one N", "atoms": 3, "mean_eV": 0.13, "range_eV": [-0.18, 0.56]}, {"layer": "monoclinic HfO₂(010)", "bonded_to": "seven O and one N", "atoms": 2, "mean_eV": 0.18, "range_eV": [0.01, 0.35]}, {"layer": "monoclinic HfO₂(010)", "bonded_to": "five O", "atoms": 1, "mean_eV": 0.26}, {"layer": "monoclinic HfO₂(010)", "bonded_to": "six O", "atoms": 10, "mean_eV": 0.04, "range_eV": [-0.51, 0.53]}, {"layer": "monoclinic HfO₂(010)", "bonded_to": "seven O", "atoms": 33, "mean_eV": 0.22, "range_eV": [-0.2, 0.56]}], "median minutes for one hole on 32 CPUs, with each functional starting from the last one's orbitals": {"PBEsol": 18.8, "r²SCAN": 18.7, "LAK": 24.6}, "run_times": ["single points of the ground state in VASP, in PBEsol, then r²SCAN, then LAK (288 atoms): 6,211 s on 32 vCPUs (AMD EPYC).", "single points with a core hole in VASP, in PBEsol, then r²SCAN, then LAK, 7 runs (288 atoms): 1,408 to 11,278 s each on 32 vCPUs (AMD EPYC)."]}